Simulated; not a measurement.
{"formula": "PaCmO4", "space_group": "R-3m", "property": "refractive index and optical absorption", "method": {"name": "r²SCAN by independent particles, moved to HSE06's gap, without excitons, local fields, phonons or spin–orbit coupling", "program": "dft", "known_error": "We have no test on magnets, and in our tests on 54 other crystals with direct gaps over 1.2 eV, it missed the refractive index measured below the gap by 3% on average."}, "notes": ["Spin–orbit coupling, which is left out, narrows the band gap by an estimated 0.46 eV, and may move the onsets by as much.", "The onsets share the error of HSE06's gap. In our tests on four magnetic dioxides of actinides, HSE06 missed the measured gap by 0.3 eV on average.", "The remaining notes are on the crystal's structure and ground state.", "Nearly all the compounds of Cm from which the hull is built are copies of like elements' compounds, so a missing competing phase is likelier than usual.", "Few compounds of Pa have been made, so a missing competing phase is likelier than usual.", "The gap in r²SCAN is typically 20 to 30% too narrow, by our tests.", "With spin–orbit coupling a gap in r²SCAN is usually too narrow, so it needn't be nearer the real one than the gap without.", "r²SCAN can choose the wrong magnetic order, or give one to a crystal that really has none."], "caution": "Some of these results are doubtful; see the notes after them.", "values": {"refractive_index_at_long_wavelengths": 2.18, "electronic_permittivity": 4.76, "refractive_index_at_589_nm": 2.23, "refractive_index_at_589_nm_by_polarisation": {"across c": 2.21, "along c": 2.28}, "birefringence_at_long_wavelengths": 0.069, "birefringence_at_589_nm": 0.077, "abbe_number": 31, "onset_of_direct_absorption_at_1_per_μm_eV": 4.01, "onset_above_band_gap_eV": 0.05, "onset_of_direct_absorption_at_10_per_μm_eV": 4.94, "direct_absorption_at_589_nm_per_μm": 0, "efficiency_of_an_ideal_solar_cell_0.5_μm_thick_by_direct_absorption_percent": 0.0}, "structure": {"cell": {"a": 3.895, "c": 18.668}, "sites": [["Pa", "3a", 0, 0, 0], ["Cm", "3b", 0, 0, 0.5], ["O", "6c", 0, 0, 0.1166], ["O", "6c", 0, 0, 0.3672]], "relaxed_in": "r²SCAN", "starting_structure": "a guess, made by putting other elements into another crystal's structure, with its cell estimated from like compounds, by learned potentials and a fit to DFT's volumes"}, "ground_state": {"method": "r²SCAN", "program": "dft", "energy_above_hull_meV_per_atom": 0, "magnetic_order": "antiferromagnetic"}, "notes_on_the_results": {"notes": ["Every transition is moved up by 1.68 eV, which makes the least direct gap 3.99 eV, as in HSE06. The band gap in HSE06 is 3.96 eV, and without phonons nothing is absorbed between the two.", "The transition across r²SCAN's least direct gap is weak: its Kane energy 2|p|²/m is 0.10 eV, as a mean over polarisations (0.00 across c and 0.31 along c). The first transition at that point whose mean Kane energy is 1 eV or more lies 2.56 eV higher.", "Some polarisation reaches 1 per μm at 3.99 eV, and at 4.08 eV all of them do, a spread of 0.09 eV. By axis, it is first reached at 4.07 eV across c and 3.99 eV along c.", "Up to 11 eV, the mean ε₂, smoothed by 0.1 eV, has peaks of 0.75 at 4.2 eV, 6.0 at 6.4 eV, 4.4 at 8.7 eV and 6.1 at 10.2 eV.", "In a magnet one shift for all transitions is crude, and those within an ion's own shell, which colour many such crystals, are missing. Its magnetic order, with its orbitals, has less symmetry than the given structure, and so adds to any difference between polarisations. Domains, or warmth, would average that part out. If p, d or f levels of Pa and Cm form a band edge, spin–orbit coupling mixes them, which can brighten a weak or forbidden transition, though not one that parity forbids, and can shrink the spread between polarisations. r²SCAN misplaces the f levels of Pa and Cm, so the transitions from or to them are unreliable.", "The order of its spins splits polarisations that the given structure makes alike, so the spread of the onsets is unsure, and the birefringence may owe something to that order."]}, "run_times": {"this_property": ["HSE06 single point with band energies (24 atoms, 3×3×3 k-mesh, bands at 7 k-points, spin-polarised): 6.4 min on 16 vCPUs (Intel Xeon).", "r²SCAN single point with independent-particle optics, 2 runs (24 atoms, 128 k-points, spin-polarised): 60 s (1 k-point for the optics, 131 empty bands) and 16 min (167 empty bands, k·p interpolation between the k-points) on 16 vCPUs.", "Together these used 6.2 vCPU-hours."]}}